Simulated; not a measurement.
{"formula": "CsSnICl2", "space_group": "P2_1/m", "property": "effective masses", "method": {"name": "r²SCAN+rVV10 without spin–orbit coupling or phonons, as the bare bands' conductivity masses, averaged over each edge's carriers at 300 K", "program": "The DFT code and BoltzTraP2 26.3.1", "known_error": "In our tests against HSE06 with spin–orbit coupling, r²SCAN's mean masses were 8% off for the electrons of 12 semiconductors and 13% off for the holes of nine, which were mostly too light."}, "notes": ["A carrier's mass is the harmonic mean over directions.", "The distance to the next band is the least at one k-point, among the states within 0.1 eV of the edge.", "Spin–orbit coupling on its heavy atoms can change the masses markedly.", "Values are capped at 50 mₑ. A heavier mass is only rough, and the interpolation's noise can make it far too light.", "Coordinates of k are in the reciprocal axes of the conventional cell.", "The remaining notes are on the crystal's structure and ground state.", "The gap of a halide in r²SCAN+rVV10 is typically 25 to 35% too narrow, by our tests.", "With spin–orbit coupling a gap in r²SCAN+rVV10 is usually too narrow, so it needn't be nearer the real one than the gap without."], "values": {"electron_mass_mₑ": 0.37, "electron_masses_by_direction_mₑ": {"along a": 0.13, "along b": 3.2, "normal to the ab plane": "over 50"}, "electron_density_of_states_mass_mₑ": 1.9, "effective_density_of_conduction_states_at_300_K_per_cm3": 6.4e+19, "conduction_bottom_at": "zone-boundary point k = (0.5, 0, −0.5)", "distance_to_the_next_conduction_band_eV": 0.06, "hole_mass_mₑ": 0.69, "hole_masses_by_direction_mₑ": {"along a": 0.24, "along b": 12, "normal to the ab plane": 16}, "hole_density_of_states_mass_mₑ": 2.6, "effective_density_of_valence_states_at_300_K_per_cm3": 1.1e+20, "valence_top_at": "zone-boundary point k = (0.5, 0, −0.5)", "distance_to_the_next_valence_band_eV": 0.0}, "structure": {"cell": {"a": 6.354, "b": 7.214, "c": 8.432, "beta": 104.17}, "sites": [["Cs", "2e", 0.1996, 0.25, 0.3267], ["Sn", "2e", 0.3784, 0.25, 0.8938], ["I", "2e", 0.8373, 0.25, 0.8715], ["Cl", "4f", 0.2963, -0.0036, 0.6868]], "relaxed_in": "r²SCAN+rVV10", "starting_structure": "a calculated one, made by putting other elements into a structure from the Materials Project or the Crystallography Open Database and relaxing it with the learned potential PET-OMat"}, "ground_state": {"method": "r²SCAN+rVV10", "program": "dft", "energy_above_hull_meV_per_atom": 13, "magnetic_order": "none"}, "notes_on_the_results": {"notes": ["Electrons, whose edge lies at the zone-boundary point k = (0.5, 0, −0.5): 0.13 mₑ along a, 3.19 along b and 95 normal to the ab plane, with a harmonic mean of 0.37. Their density-of-states mass, with all bands and valleys, is 1.87 mₑ. At the edge's own wavevector, the next band lies 0.24 eV higher. Among the states within 0.1 eV of the edge, that vertical distance falls to about 0.06 eV."]}, "run_times": {"this_property": ["r²SCAN+rVV10 single point with band energies, 6 runs (10 atoms, 24 k-points): from 8 s (bands at 48 k-points) to 22 s (bands at 320 k-points) on 16 vCPUs, summing to 92 s.", "BoltzTraP2, band interpolation and Boltzmann transport (10 atoms, 5 bands, 695 irreducible k-points): 22 s on 4 vCPUs (AMD EPYC).", "Together these used 26 vCPU-minutes."]}}